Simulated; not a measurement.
{"formula": "Cu2CdSnS4", "space_group": "I-42m", "property": "quasiparticle band gap", "method": {"name": "G₀W₀ from HSE06 with the DFT code's correction for the incomplete basis, without phonons or spin–orbit coupling, but for the values that name the coupling", "program": "The DFT code, with the basis correction from", "known_error": "In our tests on 40 compounds of Cu, G₀W₀ from HSE06 with the basis correction and the self-energy's diagonal alone missed 27 measured band gaps by 0.2 eV on average (by 5% in the median) and by 0.9 at worst, and was too wide in 20 and too narrow in 7. It lay from 0.15 eV above to 0.96 eV above the 13 measured optical gaps, which excitons can lower, and differed from them by 14% in the median. Spin–orbit coupling was included in 1 of those tests."}, "notes": ["For the gap with spin–orbit coupling, each band edge is moved as the coupling moves it in r²SCAN.", "The remaining notes are on the crystal's structure and ground state.", "The ground state's two gaps alone don't show whether spin–orbit coupling has inverted the bands."], "values": {"band_gap_eV": 1.33, "gap_type": "direct", "valence_top_at": "Γ", "conduction_bottom_at": "Γ", "least_direct_gap_eV": 1.33, "numerical_error_eV": 0.25, "quasiparticle_weight_at_valence_top": 0.74, "quasiparticle_weight_at_conduction_bottom": 0.8, "gap_between_the_same_states_in_HSE06_eV": 1.07, "gap_between_the_same_states_with_bare_exchange_eV": 8.2, "band_gap_with_spin_orbit_eV": 1.31, "least_direct_gap_with_spin_orbit_eV": 1.31}, "measured": ["The measured band gap is 1.38 eV, at an unstated temperature, by optical absorption, on a bulk crystal, taken here to be of the form with space group I-42m (Ichikawa et al., Journal of Advanced Science, 2000).", "A measured gap includes the effects of vibrations and of spin–orbit coupling, which usually narrow it, and an optical one is lower again by the exciton's binding. Where the gap is indirect, a value that isn't said to be direct or indirect may be the lowest direct gap.", "Measured: band gap 1.39 eV (tetragonal).", "Measured: band gap 1.24 eV (stannite, 300 K, direct, average or recommended value).", "Measured: band gap 1.38 eV (tetragonal).", "Measured: band gap 1.41 eV."], "structure": {"cell": {"a": 5.583, "c": 10.879}, "sites": [["Cu", "4d", 0, 0.5, 0.25], ["Cd", "2a", 0, 0, 0], ["Sn", "2b", 0, 0, 0.5], ["S", "8i", 0.2415, 0.2415, 0.3603]], "relaxed_in": "r²SCAN", "starting_structure": "a calculated one from the Materials Project"}, "ground_state": {"method": "r²SCAN", "program": "dft", "energy_above_hull_meV_per_atom": 6, "band_gap_eV": 0.29, "band_gap_with_spin_orbit_eV": 0.26, "magnetic_order": "none"}, "notes_on_the_results": {"notes": ["On 75 k-points, with the screening and the empty bands cut off at 100 eV, G₀W₀'s gap is an unconverged 0.89 eV between the final edge states. Extrapolating the mesh, from 32 and 75 points, changes that by +0.03 eV. The DFT code's own correction for the incomplete basis, taken from two further runs on that finer mesh, one without it and one with it and with the program's own choice of bands and screening cutoff, changes it by +0.41 eV. The numerical error is about ±0.25 eV, mostly from the basis. The basis's share of that error isn't measured for this crystal, but is taken as 40% of the correction, and at least 0.25 eV.", "The compact d levels of Cu converge very slowly with the basis in GW, so where they form a band edge, the gap rests on the DFT code's correction for that basis, and may be off by a few tenths of an eV.", "With the coupling, r²SCAN's least direct gap is 0.26 eV. Its bands are taken not to be inverted, since the states on the gap's two sides don't exchange their weights on the elements.", "As is usual, this G₀W₀ takes only the self-energy's diagonal, and linearises the quasiparticle equation. The weights Z are from the runs without the basis correction.", "The DFT code gives the quasiparticle levels and their correction for the basis, and our own scripts extrapolate them in k-points and interpolate them onto a denser mesh of k-points."]}, "run_times": {"this_property": ["G₀W₀@HSE06 quasiparticle energies with their ground state (8 atoms, 32 k-points, 433 bands, 100 eV screening cutoff): 16 min on 4 vCPUs (Intel Xeon).", "G₀W₀@HSE06 quasiparticle energies with their ground state (8 atoms, 75 k-points, 433 bands, 100 eV screening cutoff): 6.9 min on 16 vCPUs (AMD EPYC).", "r²SCAN single point with band energies, 3 runs (8 atoms): from 18 s (147 k-points, bands at 2 k-points) to 21 s (147 k-points, bands at 11 k-points) on 4 vCPUs (Intel Xeon), summing to 57 s.", "G₀W₀@HSE06 quasiparticle energies without the basis correction, with their ground state (8 atoms, 75 k-points, 433 bands, 100 eV screening cutoff): 5.3 min on 4 vCPUs (Intel Xeon).", "G₀W₀@HSE06 quasiparticle energies with the basis correction, with their ground state (8 atoms, 75 k-points, 274 bands, 100 eV screening cutoff): 4.7 min on 4 vCPUs (Intel Xeon).", "r²SCAN+SOC single point with band energies (8 atoms, 5×5×5 k-mesh, with a search for the band edges): 27 s on 16 vCPUs (AMD EPYC).", "r²SCAN+SOC single point with band energies (8 atoms, 5×5×5 k-mesh, bands at 8 k-points): 89 s on 4 vCPUs (Intel Xeon).", "Together these used 3.9 vCPU-hours."]}}